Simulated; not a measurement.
{"formula": "C4H12O3P2", "space_group": "C2/c", "property": "lattice thermal conductivity", "of": {"temperature_K": 600}, "method": {"name": "the phonons' Boltzmann equation with three-phonon, four-phonon and isotope scattering, and wave-like tunnelling between branches, on forces from r²SCAN+rVV10", "program": "The DFT code, phono3py 4.13 and FourPhonon 1.3, with our own scripts for the force constants", "known_error": "In our tests near 300 K, some in PBEsol, crystals that were too anharmonic for this method or had imaginary modes came out at 0.3 to 4 times the measured value."}, "notes": ["The crystal is taken as perfectly ordered, and any mixing of its elements on one kind of site, as in a solid solution, would usually lower the conductivity, and greatly if their masses differ widely.", "An element's sites are numbered in the order in which the structure lists them.", "Wavevectors q are in the reciprocal axes of the conventional cell.", "The remaining notes are on the crystal's structure and ground state.", "In a crystal of molecules, the gap in r²SCAN+rVV10 was typically 35 to 45% narrower than by G₀W₀ in our tests."], "caution": "Some of these results are doubtful; see the notes after them.", "structure": {"cell": {"a": 7.886, "b": 8.48, "c": 11.989, "beta": 109.44}, "sites": [["C", "8f", -0.0001, 0.2059, 0.0315], ["C", "8f", 0.2597, 0.4101, 0.1876], ["H", "8f", 0.0157, 0.2627, 0.9537], ["H", "8f", 0.1047, 0.1168, 0.0641], ["H", "8f", 0.1328, 0.1516, 0.4922], ["H", "8f", 0.1596, 0.1957, 0.781], ["H", "8f", 0.209, 0.0402, 0.8871], ["H", "8f", 0.2865, 0.4959, 0.2589], ["P", "8f", 0.0269, 0.3586, 0.1379], ["O", "4e", 0, 0.2653, 0.25], ["O", "8f", 0.1009, 0.4924, 0.4001]], "relaxed_in": "r²SCAN+rVV10", "starting_structure": "a calculated one from the Materials Project"}, "values": {"conductivity_W_per_m_K": null}, "ground_state": {"method": "r²SCAN+rVV10", "program": "dft", "energy_above_hull_meV_per_atom": 0, "magnetic_order": "none"}, "notes_on_the_results": {"notes": ["The conductivity isn't settled, since the calculation gives its phonons a mean width of 71.3% of their frequencies, counting none as over 100%, which is too wide for the method, whose limit is 8%. That width may be the method's error, since the crystal has stiff bonds, with phonons up to 3160 cm⁻¹, and where such bonds swing, as in a molecular ion, this method can overstate four-phonon scattering. Without four-phonon scattering, whose calculated rates are unsure once they are so high, the mean width would be 6.6%. The fitted force constants give no imaginary phonon.", "Much of the heat would pass by tunnelling between modes, which this method overestimates in a crystal of weakly bound layers, chains or molecules. The solution itself came to 5.27 W/(m K), as a mean over directions. That and the figures below may be far off, and count as no values. In our tests, crystals that were too anharmonic mostly came out at 0.4 to 0.9 times their measured conductivities, but CuI at 4 times. The force constants were fitted to the forces in 70 randomly displaced supercells, with Born charges found by perturbation theory with r²SCAN.", "By direction, the solution came to 4.49 W/(m K) along a, 6.38 along b and 4.92 along c. The lowest isn't settled, since much of it is tunnelling between modes, which this method overestimates across weakly bound layers or chains. The middle principal value, 4.94, may be too high, since 99% of it is tunnelling between modes, which this method overestimates across weakly bound chains or molecules.", "The heat capacity is 2.84 MJ/(m³ K). In displacements as large as classical thermal motion's, the cubic forces are 22% of the harmonic ones. The strongest bonds set that figure, which says little of a loosely held atom. Over all the modes, most of which carry little heat, the phonons' widths are on average 71.3% of their frequencies, and would be 6.6% without four-phonon scattering. Four-phonon collisions make 79% of the scattering of those that carry the heat.", "Half of the heat is carried by phonons below 37 cm⁻¹, and nine tenths below 163, in a spectrum that reaches 3160 and whose widest gap runs from 1472 to 3018. Half is carried by free paths of over 0.36 nm, in modes that hold 0.59% of the heat capacity. Half is carried by phonons that are faster than 2.0 km/s, and half by those that live longer than 0.22 ps. These medians follow whichever modes still carry the heat, so more scattering can raise them.", "By frequency, in steps of 100 cm⁻¹ from zero, the shares of the heat are 86, 4, 1, 1, 1, 0, 0, 0 and 2%, with 5% above 900. By branch, counted from the lowest at each wavevector, the first 6 carry 30, 20, 22, 5, 4 and 2%, and the other 120 together 17%.", "These are the 8 modes with the largest shares of the heat on this mesh of 90 wavevectors, each with its number of equivalent wavevectors, its frequency, speed and lifetime, and their joint share: branch 1 at q = (0, 0, 1/3), ×2, 23 cm⁻¹, 2.8 km/s, 1.1 ps, 13.7%; branch 2 at q = (0, 1/3, 0), ×2, 31 cm⁻¹, 2.1 km/s, 0.76 ps, 7.9%; branch 3 at q = (1/5, 0, −1/5), ×2, 36 cm⁻¹, 3.8 km/s, 0.34 ps, 6.4%; branch 3 at q = (1/5, 0, 2/15), ×2, 39 cm⁻¹, 3.0 km/s, 0.29 ps, 3.9%; branch 1 at q = (1/5, 0, 2/15), ×2, 19 cm⁻¹, 2.0 km/s, 0.44 ps, 2.8%; branch 1 at q = (1/5, 1/3, −1/5), ×4, 33 cm⁻¹, 1.7 km/s, 0.25 ps, 2.4%; branch 2 at q = (1/5, 1/3, −1/5), ×4, 34 cm⁻¹, 2.1 km/s, 0.13 ps, 2.1%; branch 3 at q = (0, 0, 1/3), ×2, 37 cm⁻¹, 3.4 km/s, 0.11 ps, 2.0%. The modes nearest Γ also stand for the longer waves that the mesh misses, so their shares, and those of the lowest frequencies, depend on the mesh. The four-phonon rates are sampled at random, so the lifetime and share of a mode that is scattered mostly that way can be far off.", "It would be 5% higher without four-phonon scattering, the same with one isotope of each element, and the same by relaxation times. Tunnelling between modes gives 100% of it, or 5.2 W/(m K), which is left out of the shares of the heat above. In grains of 100 nm, whose walls scatter every phonon, it is 5.27 W/(m K), or 100% as much. That includes 5.2 W/(m K) of tunnelling, which was calculated again with the walls' scattering added to the modes' widths. Of the heat in those grains, tunnelling aside, half is carried below 38 cm⁻¹ and nine tenths below 207, and the lowest three branches carry 72%. Tunnelling isn't calculated again for the mean values without four-phonon scattering and with one isotope of each element, but is held at 5.2 W/(m K).", "By the fitted force constants, the lowest optical mode at Γ is 59 cm⁻¹, with 36% of its kinetic energy on C (26% on C2), 30% on O (29% on O2), 23% on P and 12% on H; and the lowest mode of the waves that double the cell, at q = (0, 0, 1/2), is 34 cm⁻¹, with 34% of its kinetic energy on P, 31% on O (22% on O2) and 28% on C (14% on C2 and 14% on C1). Under 40 cm⁻¹ the fit can be off by tens of cm⁻¹, and can hide a weak instability. A mode can be low because its atoms are heavy, so these shares needn't show which atom is held most loosely.", "At 600 K its phonons are strongly damped. Heat then also shifts their frequencies, which is left out, and can change the value by a third or more. The widths and the four-phonon share may be too high, and the conductivity too low, since the crystal has stiff bonds, with phonons up to 3160 cm⁻¹, and where such bonds swing, as in a molecular ion, this method can overstate four-phonon scattering. Hydrogen's zero-point motion is large, and its effect on the force constants is left out. In our test, r²SCAN gave LiH 1.5 times its measured conductivity, and NaH 3 times a pressed pellet's.", "In its harmonic spectrum, by frozen waves, a mode at Γ or on the zone's boundary is too soft, beside the calculation's noise, to be sure of its frequency or that it's real.", "The remaining notes are on the crystal's structure and ground state.", "Learned potentials relaxed some other structures of this formula and put them higher, and DFT didn't calculate them, so one may still be lower."]}, "run_times": {"this_property": ["Drawing of randomly displaced supercells: 6 s on 4 vCPUs (Intel Xeon).", "r²SCAN+rVV10 single point, 74 runs: from 3 s (126 atoms, 2 k-points) to 41 s (126 atoms, 2×2×2 k-mesh) on 16 vCPUs, summing to 13 min.", "r²SCAN DFPT permittivity and Born charges with their ground state (42 atoms, 24 k-points, further k-points of its own for the field's response): 11 s on 16 vCPUs (AMD EPYC).", "phono3py and FourPhonon, phonon Boltzmann transport with three-phonon scattering and randomly sampled four-phonon processes, after a fit of force constants to given forces (42 atoms, 90 three-phonon q-points): 16 min on 16 vCPUs (AMD EPYC).", "Together these used 7.6 vCPU-hours."]}}